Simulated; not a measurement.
{"formula": "NaAgPb2Cl6", "space_group": "R3", "property": "relaxed structure and formation energy", "method": {"name": "r²SCAN+rVV10", "program": "dft"}, "notes": ["A learned potential took the relaxation's first steps, and DFT finished it. No distortion of lower symmetry was looked for, except any that an order of spins or orbitals brings, so the crystal may be unstable against one.", "The values with spin–orbit coupling rest on a further run, with no atom moved. All the others leave it out. In our tests on four compounds of Pb, formation energies lay 0.12 eV per atom below measured enthalpies on average without the coupling, and 0.03 below with it.", "The hull is built from a list of measured and predicted phases of these elements, in the same method. Most of those were relaxed by a learned potential and then loosely by DFT, which in a few left the potential's cell as it was.", "In our tests the cohesive energies of 22 transition metals missed by 0.4 eV per atom on average, and a compound carries its elements' errors in proportion.", "Without spin–orbit coupling, which lowers free atoms of Tl, Pb, Bi and Po, the cohesive energy is too high.", "A label such as Pb1 counts that element's sites, in the structure's order.", "The formation energy is relative to bcc Na, fcc Ag, fcc Pb and Cl₂ molecules.", "Our list of phases has no other structure of this formula, so none was compared.", "r²SCAN+rVV10 puts Cu's and Ag's filled d levels too high, so such a compound's gap is typically 1 to 2 eV too narrow, and can close.", "With spin–orbit coupling a gap in r²SCAN+rVV10 is usually too narrow, so it needn't be nearer the real one than the gap without."], "structure": {"cell": {"a": 7.206, "c": 18.291}, "sites": [["Na", "3a", 0, 0, 0], ["Ag", "3a", 0, 0, 0.4945], ["Pb", "3a", 0, 0, 0.2066], ["Pb", "3a", 0, 0, 0.7038], ["Cl", "9b", 0.0291, 0.7205, 0.5995], ["Cl", "9b", 0.0284, 0.3082, 0.1005]], "relaxed_in": "r²SCAN+rVV10", "before_relaxation": {"source": "a calculated one from the Alexandria database", "space_group": "R3", "cell": {"a": 7.269, "c": 19.181}, "sites": [["Na", "3a", 0, 0, 0], ["Ag", "3a", 0, 0, 0.4951], ["Pb", "3a", 0, 0, 0.2013], ["Pb", "3a", 0, 0, 0.6993], ["Cl", "9b", 0.0187, 0.7127, 0.6005], ["Cl", "9b", 0.022, 0.3098, 0.1012]]}}, "values": {"formation_energy_eV_per_atom": -1.393, "energy_above_hull_meV_per_atom": 49, "cohesive_energy_eV_per_atom": 3.23, "band_gap_eV": 3.77, "gap_is_direct": false, "least_direct_gap_eV": 3.79, "density_g_per_cm3": 4.59, "volume_Å3_per_atom": 27.41, "magnetic_order": "none", "formation_energy_with_spin_orbit_eV_per_atom": -1.329, "band_gap_with_spin_orbit_eV": 2.81, "least_direct_gap_with_spin_orbit_eV": 2.83, "dimensions_of_bonding": 3, "is_polar": true, "nearest_neighbours_Å": {"Ag–Cl": 2.66, "Na–Cl": 2.71, "Pb–Cl": 2.86}, "neighbours": {"Na": "6 Cl (3 at 2.71 and 3 at 2.81 Å) [NaCl₆ octahedron, angles 82 to 101°]", "Ag": "6 Cl (3 at 2.66 and 3 at 2.86 Å) [AgCl₆ octahedron, angles 80 to 104°]", "Pb1": "6 Cl (3 at 2.88 and 3 at 2.92 Å) [PbCl₆ octahedron, angles 80 to 107°]", "Pb2": "6 Cl (3 at 2.86 and 3 at 2.94 Å) [PbCl₆ octahedron, angles 80 to 105°]", "Cl1": "1 Na at 2.71 Å, 2 Pb at 2.86 and 2.92 Å and 1 Ag at 2.86 Å", "Cl2": "1 Ag at 2.66 Å, 1 Na at 2.81 Å and 2 Pb at 2.88 and 2.94 Å"}, "shortest_distances_of_other_pairs_Å": {"Na–Pb": 3.78, "Ag–Pb": 3.83}, "lowest_mixture_of_other_formulas": [{"formula": "PbCl2", "space_group": "Pnma", "share_of_atoms": 0.6, "formation_energy_eV_per_atom": -1.464, "structure_is_from": "the Materials Project"}, {"formula": "AgCl", "space_group": "Fm-3m", "share_of_atoms": 0.2, "formation_energy_eV_per_atom": -0.673, "structure_is_from": "the Materials Project"}, {"formula": "NaCl", "space_group": "Fm-3m", "share_of_atoms": 0.2, "formation_energy_eV_per_atom": -2.147, "structure_is_from": "the Materials Project"}], "energy_above_that_mixture_meV_per_atom": 49}, "notes_on_the_results": {"notes": ["Through its 6 Cl, Na shares a face with 1 Pb, edges with 3 Pb, and corners with 6 Ag and 3 Pb. Through its 6 Cl, Ag shares a face with 1 Pb, edges with 3 Pb, and corners with 6 Na and 3 Pb. Through its 6 Cl, Pb1 shares a face with 1 Na, edges with 3 Ag, and corners with 3 Na and 6 Pb (Pb–Cl–Pb 125 to 126°). Through its 6 Cl, Pb2 shares a face with 1 Ag, edges with 3 Na, and corners with 3 Ag and 6 Pb (Pb–Cl–Pb 125 to 126°).", "No moments survive from a start with parallel spins.", "The band gap is indirect, from a point near k = (0, 0, 0.49) to a point near k = (0.47, −0.33, 0.59). The least direct gap lies at a point near k = (0.09, 0.27, 0.38). Here k is in the reciprocal axes of the conventional cell."], "on_the_method": {"known_error": "On compounds with a large volume per atom in our tests, it missed measured formation enthalpies by 0.06 eV per atom and volumes by 1.7% on average. Its competing phases and elements may have used any of our builds. Put on one zero, their energies agreed within 0.13 meV per atom in nine of ten, but about one magnetic run in fifty ended in another state."}}, "run_times": {"relaxation_and_ground_state": ["The learned potential PET-MAD, first guess at the structure, which DFT may not use (10 atoms): 12 s on 4 vCPUs (Intel Xeon).", "r²SCAN+rVV10 single point, 3 runs (10 atoms): from 8 s (3×3×3 k-mesh) to 23 s (5×5×5 k-mesh) on 4 vCPUs (Intel Xeon), summing to 53 s.", "r²SCAN+rVV10 relaxation (10 atoms, 50 k-points, 8 steps): 10 s on 16 vCPUs (Intel Xeon).", "r²SCAN+rVV10 single point with band energies, 2 runs (10 atoms, 50 k-points): 15 s (bands at 15 k-points) and 31 s (bands at 42 k-points) on 4 vCPUs (Intel Xeon).", "r²SCAN+rVV10 single point with band energies, 2 runs (10 atoms, 50 k-points): 8 s (bands at 45 k-points) and 9 s (bands at 52 k-points) on 16 vCPUs (Intel Xeon).", "r²SCAN+rVV10+SOC single point with band energies, 2 runs (10 atoms, 3×3×3 k-mesh): 8 s (bands at 13 k-points) and 10 s (with a search for the band edges over many further k-points) on 16 vCPUs (Intel Xeon).", "Together these used 19 vCPU-minutes."]}}